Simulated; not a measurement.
{"formula": "HfO2", "space_group": "Pca2_1", "property": "point defect", "of": {"defect": "In on Hf's site"}, "method": {"name": "HSE06 supercell at one k-point, with the atoms relaxed from where r²SCAN left them after a search in PBEsol, and corrected for its size, with r²SCAN's changes of energy in a larger supercell of 192 atoms", "program": "VASP 6.6.1, with our DFT code for the band gap and the permittivities, and pydefect 0.10.1 for the correction", "known_error": "Only two deep acceptors' levels were checked, which were 0.06 and 0.13 eV deeper than measured; it binds localised holes less deeply than our study in r²SCAN, by up to 2 eV in the widest gaps; those tests had no larger supercell and no relaxation in the hybrid. This method failed a later check on impurities of many sorts, though it would have passed without the cases in Ge. It missed 11 of 52 measured levels, and we allowed at most a fifth. With each missed one put at a band edge, it was off by 17% of the gap on average, and a guess of mid-gap by 24%. That leaves out 54 more, which it hadn't settled or hadn't been run for. Of the 33 in hosts other than Ge it missed 2, and was off by 9%, against that guess's 24%."}, "notes": ["Charges from +1 to −1 were calculated, in a supercell of 96 atoms whose images lie 10.5 Å apart. There, at one mean-value k-point, away from Γ, VASP relaxed 27 defect structures with PBEsol, and then, with r²SCAN, the best at each charge that the defect held. A relaxation stops, often at its first step in the second functional, once it is predicted to gain under 4 meV more in the first or 8 meV in the second, and that gain is counted. One that runs out of steps may have up to 50 meV left. The size correction (after Kumagai and Oba) uses a static permittivity of 19 to 24 by axis.", "No charge more negative than −1 was calculated, so any level at which this In takes electrons into its own s shell is missing. This In has no valence electron left to give once the defect's charge is −1, so at +1 the further holes are on the host's atoms. Only the nearest neighbours are listed, so longer bonds may be left out.", "The remaining notes are on the crystal's structure and ground state.", "The gap in r²SCAN is typically 20 to 30% too narrow, by our tests."], "caution": "Some of these results are doubtful; see the notes after them.", "structure": {"cell": {"a": 5.247, "b": 5.031, "c": 5.06}, "sites": [["Hf", "4a", 0.0325, 0.233, 0], ["O", "4a", 0.133, 0.43, 0.3602], ["O", "4a", 0.2321, 0.9611, 0.7499]], "relaxed_in": "r²SCAN", "starting_structure": "a calculated one from the Materials Project"}, "values": {"host_band_gap_eV": 6.08, "stable_charges": [1, -1], "further_charges_may_be_stable": true, "transition_levels": [{"charges": "+1/-1", "above_valence_band_eV": 0.79, "below_conduction_band_eV": 5.29}]}, "ground_state": {"method": "r²SCAN", "program": "our DFT code", "energy_above_hull_meV_per_atom": 20, "magnetic_order": "none"}, "notes_on_the_results": {"notes": ["VASP then relaxed the perfect cell and three of the defect's structures in HSE06, on the same lattice. The perfect cell's atoms moved by up to 0.01 Å, which gained 0.02 eV, and the defect's structures were given the same moves beforehand. The valence-band top is the perfect cell's highest level, moved by r²SCAN's step from its k-point to the true top, and the gap of 6.1 eV is HSE06's by our DFT code. These values leave out spin–orbit coupling, which narrows the ground state's gap by 0.05 eV.", "With r²SCAN, VASP also relaxed the states that are stable or nearly so in a larger supercell, of 192 atoms whose images lie 14.3 Å apart, and corrected them likewise. That changed their energies by −0.02 eV at +1, +0.01 eV at 0 and −0.01 eV at −1. HSE06 wasn't run in that cell, and its energies at those charges are given the same changes.", "As the Fermi level rises through the gap, the defect's charge goes from +1 to −1. (+1/−1) lies 0.79 eV above the valence-band top and 5.29 eV below the conduction-band bottom. It takes more than one electron at once (negative U), and there the charge 0 lies 0.24 eV higher.", "Counting from the valence-band top, the study from r²SCAN's energies, in the same gap, has (+1/0) unsettled at 0.43 eV; (0/−1) at 0.82 eV. That study's energy at a charge of 0 isn't plain r²SCAN's, whose self-interaction tends to spread a carrier. The trapped hole's energy is taken from its orbital, as calculated in the same structure without that carrier.", "At a charge of −1, it has 7 O at 2.09 to 2.42 Å, where Hf had 7 O at 2.03 to 2.25 Å. At a charge of +1, it has 7 O at 2.03 to 2.46 Å, where Hf had 7 O at 2.03 to 2.25 Å, and lies 0.3 Å off the site, and one O atom has moved 1.0 Å off its site, and two O have formed a bond of 1.47 Å.", "The defect's own relaxation in HSE06 gained 0.05 eV at +1, 0.01 eV at 0 and 0.01 eV at −1. With self-interaction taken out, the study in r²SCAN traps a hole 0.82 eV from the valence-band top, at a charge of 0. Methods can differ by half an eV or more on such a carrier, even on one structure.", "The following capture's numbers are only for information, and aren't settled, since one of its two states isn't counted as stable. At a charge of 0 the defect can capture an electron from the conduction-band bottom, which frees 5.53 eV. The atoms then move, by 3.1 amu^½ Å in mass-weighted distance, and give 1.32 eV to phonons, so the emission peaks at 4.21 eV. Of that relaxation, 0.33 eV is the correction for the cell's size, mostly for the ions' polarisation beyond it. The motion and its forces are only those within the cell. By the forces that set off that motion, the phonons' mean energy is 51 meV, and so the Huang–Rhys factor is 26. That makes the band 0.61 eV wide at half its height in the cold, and 0.70 eV at 300 K. The two states' parabolas cross 3.4 eV up, which is the classical barrier to capture without light. Any error in HSE06's gap passes into these energies. This capture is at the level (0/−1), 0.55 eV above the valence-band top and 5.53 eV below the conduction-band bottom. That isn't among the levels above, since the state at a charge of 0 misses being stable by 0.24 eV where it comes nearest. In that state, with one unpaired electron and 69% of the atoms' spin on one O, it has 7 O at 2.12 to 2.41 Å, where Hf had 7 O at 2.03 to 2.25 Å.", "HSE06 often makes so wide a gap too narrow, by a few tenths of an eV or, in the widest, by over 2 eV, so levels may lie further from one edge or both than is given, and one just inside the true gap may be missed.", "The functionals r²SCAN and HSE06 agree that this defect can turn positive (a donor level) or negative (an acceptor level), but not on its charges: in r²SCAN it is stable at a charge of +1, 0 and −1; in HSE06 at +1 and −1. A level counts here however deep it is, and needn't dope the crystal. Further charges may be stable in each. No level has a value in two of them. These results aren't independent: the hybrid starts from r²SCAN's structures and spins and tries no other charge, and r²SCAN takes HSE06's band edges. The defect wasn't calculated in DD-RSH-CAM.", "Across a series of dopants on Hf's site in this crystal, r²SCAN, HSE06 and DD-RSH-CAM mostly agree on the trend of the levels that all three give as values. Among 10 dopants, 29 pairs of those levels have the same charges and lie at least 5% of the gap apart in some functional, and all three put 26 of these pairs in the same order. That leaves out any level that one of them doesn't settle, on which they may agree less. On whether a dopant can turn positive, negative, both or neither anywhere in the gap, they agree for 10 of the 10 whose stable charges all three give.", "The remaining notes are on the crystal's structure and ground state.", "The crystal lies 20 meV per atom above another structure of this formula, a measured one (COD 1528988) in space group P2_1/c."]}, "run_times": {"this_property": ["Our DFT code, r²SCAN single point (12 atoms, 96 k-points): 13 s on 4 vCPUs (AMD EPYC).", "Our DFT code, HSE06 single point with band energies (12 atoms, 36 k-points, bands at 10 k-points): 60 s on 16 vCPUs (AMD EPYC).", "Our DFT code, r²SCAN single point with band energies (12 atoms, 128 k-points, bands at 4 k-points): 17 s on 4 vCPUs (AMD EPYC).", "Our DFT code, r²SCAN DFPT Γ-point phonons, permittivity and Born charges with their ground state (12 atoms, 96 k-points, further k-points of its own for the field's response): 32 s on 16 vCPUs (AMD EPYC).", "pydefect, finite-size charge corrections, 40 runs: 1 to 4 s each on 4 vCPUs, summing to 85 s.", "Its runs, timed or not, include those on the perfect crystal, and the semilocal search for the defect's structures."]}}